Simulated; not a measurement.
{"property": "capture of carriers at a defect's level", "host": "monoclinic HfO₂", "formula": "HfO2", "space_group": "P2_1/c", "defect": "P on a site of O", "symbol": "P_O", "level": "(+7/+6)", "lies_on": "site 2 of O's 2 kinds (3 Hf at a mean 2.08 Å in the crystal)", "series": ["Capture at the levels of P_O in monoclinic HfO₂", "Capture at the (+7/+6) level of P_O in monoclinic HfO₂, alone and with a neighbouring defect", "Capture at the (+7/+6) level of defects on a site of O in monoclinic HfO₂", "Capture at the (+7/+6) level of P on an anion's site, in several hosts"], "method": "Every value is calculated by DFT, and not measured, in our plane-wave PAW DFT code. Each is under its method's name: the screened hybrid HSE06; DD-r²SCAN, which is r²SCAN with a share of 1/ε∞ = 0.22 of unscreened exact exchange; the middle-range hybrid HISS; or plain r²SCAN, whose gap is too narrow. The cell has 144 sites, on r²SCAN's lattice, with one mean-value k-point and smooth cutoffs centred on 510 eV (HSE06 and HISS) and 540 eV (DD-r²SCAN and r²SCAN). Each charge's start came from a search of many sites, shapes and spins in r²SCAN and HSE06. HSE06 relaxed those starts. To find two states that a downhill path joins, one charge's structure is then given the other charge and relaxed. Each method relaxed both states at those spins, and followed each along the line through the minima, with closed shells kept unpolarised. Lower electronic states were searched for at both minima's structures, and not at the other points. The points take a looser SCF tolerance than the default, which moved a test's energy by under 0.2 meV. Where the carrier leaves its orbital on the defect, the difference of the two curves is extended as a straight line. Levels have Kumagai and Oba's correction (Phys. Rev. B 89, 195205), and count from that method's own band edges. The ions beyond the cell are added, as a second vibration that a point charge displaces, to the relaxation energies, Huang–Rhys factors, light, barriers and cross-sections. Cross-sections follow Alkauskas, Yan and Van de Walle (Phys. Rev. B 90, 075202), on each method's anharmonic curves. All take HSE06's electron–phonon coupling with the bands within 26 meV of the edge, uncorrected for the cell's charge, and a point charge's Sommerfeld factor at HSE06's harmonic mean mass. That analysis is by our own code. There is no spin–orbit coupling, dispersion term, vibrational entropy or narrowing of the gap by vibrations.", "lab_check": {"result": "This kind missed most of the marks that were set before it was compared with measurements. Only its levels passed. The figures are HSE06's, mostly for Si, Ge and GaN, and no gate oxide or silicon nitride was checked.", "levels": "Passed in HSE06 and DD-r²SCAN, and missed in the other two. 55 of 57 were found, and missed by 0.13 eV on average (10% of the gap), and by up to 0.67. DD-r²SCAN's missed by 0.13, HISS's by 0.18 and r²SCAN's by 0.28. Differences within a host missed by 0.14 eV, which is 90% of their mean size, though those over 0.2 eV had the right sign in 93% of pairs. The only three in oxides (Ga₂O₃ and ZnO) were all about 0.4 eV too shallow (34 to 71% of their depth). HSE06's gaps of GaN and AlN are 8% too narrow, and the other hybrids' 5 to 16% too wide. Oxides' gaps may be further off.", "relaxation_energies": "Missed. 20 were too large by 0.17 eV on average (53% of the measured mean), as an offset and not a factor, and the other hybrids' were larger still. In GaN about 0.07 eV of that comes from how the measured ones are defined. Changes within a host were good to 28%, and those over 0.1 eV had the right sign in 96% of pairs. Ten phonon energies were 37% too low, largely as they leave out the ions beyond the cell.", "light": "Missed. All 16 energies were too low, by 0.45 eV on average (17%; DD-r²SCAN's missed by 12% and HISS's by 11%) and by up to 1.3 in ZnO, though changes over 0.2 eV within a host all had the right sign. Ten widths in GaN were within 11% on average, but their order was unreliable.", "cross_sections": "Missed badly. 30 of 44 got a value. The 16 that release under three times their relaxation energy were off by a median factor of 10, and by up to 10⁵. The other 14 were off by a median factor of about 6,000, and by up to 10¹⁰ or more, nearly all too low, as were all 7 at attractive centres.", "barriers": "Missed. The cross-sections' own had a value for only 11, which missed by 0.02 eV on average, or as much as their size. Of the 16 classical barriers on the curves, 8 were under 0.1 eV, and the rest were 0.12 to 2.3 eV. So a high barrier or a small cross-section here doesn't show that the real capture is slow."}, "known_error": "A random sample, of 69 levels of 25 defects, was repeated in HSE06 in a cell about twice as large, at one k-point. In gaps over 2 eV the levels moved by 0.3% of the gap on average, the relaxation energies by 1.5% of their mean and the barriers by 5% of theirs. In narrower gaps those were 1.3%, 7% and 27%, the last mostly in a few cases. Cross-sections typically moved under twofold, but at worst by over 10⁵ (in Ge). By the later, fuller set of those repeats, about one in nine distances between the minima, and one in seven Huang–Rhys factors, moved by 10% or more. Searching 26 crossings in all coordinates changed their barriers by about 20% of their mean, and lowered 5 by over 0.1 eV. In a small cell, VASP's HSE06 repeated 172 sums of the two relaxation energies to 0.3% of their mean in the wider gaps, and to 0.5% in the narrower. In one more it ended in another electronic state, and was 55% higher. A barrier that rests on an extended curve is rough. Searching 47 defects again, with three times the random moves, found a state that was over 0.1 eV lower at 5 of their 154 stable charges (3%), all in oxides.", "definitions": "Q is the mass-weighted distance along the straight line from the higher charge's minimum (x = 0) to the lower's (x = 1). A charge's relaxation energy is its energy at the other's structure above its own minimum. Its phonon energy is from the cell's curvature along Q about that minimum, and its Huang–Rhys factor counts the phonons in its relaxation. A barrier on the curves is the least classical energy at which the two states meet, with the carrier at its band's edge. Tunnelling or a crossing off the line can make a real activation energy far lower, and a repulsive centre's field adds to it. Marcus's is (released − λ)²/4λ, for the mean relaxation energy λ, where the two are within twofold. A capture is inverted if it releases more than the final charge's relaxation energy. Light's energies are vertical ones, between the level and that band's edge. They're given where they lie in the gap and both charges keep the carrier on the defect, and don't show that it glows. A width is at half height, for a Gaussian. It takes one vibration along the line for all those in the cell, and so is narrower than they would give wherever soft and stiff ones both take part. A cross-section is for direct capture by many phonons alone, into one final structure, and is the coefficient over √(3kT/m), with the density-of-states mass. It leaves out capture through excited or hydrogen-like states, other vibrations, Auger capture and light, so a real one can be far larger. The carrier is taken to be in its band, though many oxides trap holes by themselves. A host's atom between the sites, with an empty site beside it, has sometimes just swung aside by about 1 Å, with its bonds whole. A small v is a vacancy.", "notes_with_values_in_HSE06_unless_they_name_another_method": ["In this host HSE06 traps a hole with no defect, about 0.11 eV from its band's edge. So a defect binds one only by as much as its level is deeper than that.", "Some of these results are doubtful; see the notes after them."], "band_gap_eV": {"HSE06": 5.72, "DD-r²SCAN": 6.58, "HISS": 6.58, "r²SCAN": 4.59}, "level_above_valence_band_eV": {"HSE06": 2.89, "DD-r²SCAN": 3.3, "HISS": 3.49, "r²SCAN": 2.03}, "distance_between_the_minima_u½Å": {"HSE06": 3.86, "DD-r²SCAN": 3.86, "HISS": 3.87, "r²SCAN": 3.8}, "longest_move_of_an_atom_Å": {"HSE06": 0.52, "DD-r²SCAN": 0.51, "HISS": 0.52, "r²SCAN": 0.51}, "part_of_each_relaxation_energy_from_ions_beyond_the_cell_eV": 0.28, "states": [{"charge": 7, "net_spin_μB": 0, "structure_in_HSE06": "One P lies between the sites, with 4 O at 1.52 to 1.55 Å and 3 Hf at 2.75 to 2.83 Å. A 3-fold site of O is empty, 2.50 Å from the P. Of the host's other atoms, these have drawn apart: Hf–O from 2.04 to 2.68 Å and O–Hf from 2.16 to 2.89 Å.", "relaxation_energy_eV": {"HSE06": 2.39, "DD-r²SCAN": 2.47, "HISS": 2.57, "r²SCAN": 2.27}, "phonon_energy_meV": {"HSE06": 34, "DD-r²SCAN": 35, "HISS": 35, "r²SCAN": 34}, "Huang_Rhys_factor": {"HSE06": 65.0, "DD-r²SCAN": 66.0, "HISS": 68.0, "r²SCAN": 61.0}}, {"charge": 6, "net_spin_μB": 1, "structure_in_HSE06": "One P lies between the sites, with 4 O at 1.57 to 1.61 Å and 1 Hf at 2.53 Å. A 3-fold site of O is empty, 2.32 Å from the P. Of the host's other atoms, these have drawn apart: Hf–O from 2.14 to 2.80 Å.", "relaxation_energy_eV": {"HSE06": 1.52, "DD-r²SCAN": 1.59, "HISS": 1.62, "r²SCAN": 1.47}, "phonon_energy_meV": {"HSE06": 39, "DD-r²SCAN": 41, "HISS": 42, "r²SCAN": 39}, "Huang_Rhys_factor": {"HSE06": 35.0, "DD-r²SCAN": 36.0, "HISS": 36.0, "r²SCAN": 34.0}}], "electron_capture": {"reaction": "P_O(+7) + e⁻ → P_O(+6)", "centre": "attractive", "energy_released_eV": {"HSE06": 2.83, "DD-r²SCAN": 3.28, "HISS": 3.08, "r²SCAN": 2.56}, "barrier_rests_on_an_extended_curve_in": "r²SCAN", "barrier_on_the_curves_eV": {"HSE06": "not found, as the level stops moving", "DD-r²SCAN": "not found, as the level stops moving", "HISS": "not found, as the level stops moving", "r²SCAN": "0.3 to 0.7, by where the extension begins"}, "Marcus's_barrier_eV": {"HSE06": 0.1, "DD-r²SCAN": 0.19, "HISS": 0.12, "r²SCAN": 0.06}, "emitted_light_eV": {"HSE06": 1.31, "DD-r²SCAN": 1.69, "HISS": 1.47, "r²SCAN": 1.08}, "its_width_at_0_K_eV": {"HSE06": 0.41, "DD-r²SCAN": 0.41, "HISS": 0.42, "r²SCAN": 0.4}, "absorbed_light_that_frees_the_carrier_eV": {"HSE06": 5.22, "DD-r²SCAN": 5.75, "HISS": 5.65}, "no_cross_section": "The curves give none."}, "hole_capture": {"reaction": "P_O(+6) + h⁺ → P_O(+7)", "centre": "repulsive", "energy_released_eV": {"HSE06": 2.89, "DD-r²SCAN": 3.3, "HISS": 3.49, "r²SCAN": 2.03}, "barrier_on_the_curves_eV": {"HSE06": 0.03, "r²SCAN": 0.01}, "Marcus's_barrier_eV": {"HSE06": 0.11, "DD-r²SCAN": 0.2, "HISS": 0.23, "r²SCAN": 0.0}, "emitted_light_eV": {"HSE06": 0.5, "DD-r²SCAN": 0.84, "HISS": 0.93}, "its_width_at_0_K_eV": {"HISS": 0.74}, "absorbed_light_that_frees_the_carrier_eV": {"HSE06": 4.41, "DD-r²SCAN": 4.89, "HISS": 5.11, "r²SCAN": 3.5}, "doubts_on_the_cross_section": "A point charge overstates the repulsion of so heavy or weakly screened a carrier.", "direct_multiphonon_cross_section_at_300_K_cm²": {"HSE06": "under 1e-24", "DD-r²SCAN": "under 1e-24", "HISS": "under 1e-24", "r²SCAN": "under 1e-24"}, "in_HSE06": {"coupling_eV_per_u½Å": 0.012, "coupling_taken_at": "P_O(+7)", "Sommerfeld_factor_at_300_K": 3.5e-13}}, "agreement_between_methods": {"the_level_lies": {"in the gap's upper half": "HSE06, DD-r²SCAN and HISS", "in the gap's lower half": "r²SCAN"}, "the_electron's_capture_is": {"inverted": "HSE06, DD-r²SCAN, HISS and r²SCAN"}, "the_hole's_capture_is": {"inverted": "HSE06, DD-r²SCAN and HISS", "not inverted": "r²SCAN"}, "range_of_λ_among_the_hybrids_as_percent_of_its_mean": 7}, "atoms_in_HSE06": {"orbital_that_takes_the_carrier": "By Löwdin's projections at x = 0.4 and one k-point, which can make like atoms differ, it has 28% on Hf3 (mostly d), 14% on Hf1 (mostly d), 10% on Hf2 (mostly d), 10% on P1 (mostly p) and 5% on O1 (mostly p), and 3% on the half of the atoms that is furthest from the defect.", "bonds_and_near_distances_that_change_most_Å_from_+7_to_+6": ["Hf4–O1 2.682 → 2.242", "Hf6–O1 2.755 → 2.492", "Hf5–O5 2.637 → 2.384", "Hf3–P1 2.754 → 2.525", "O1–Hf3 2.213 → 2.388", "O4–Hf7 2.892 → 2.775"], "columns": "atom | place at x = 0, in Å from the defect's middle | move to x = 1, in Å | moments at x = 0 and 1, in μB | Bader charges likewise", "nearest_atoms": ["P1 | 0.03 -1.13 -0.54 | -0.01 0.09 0.22 | 0.00 0.28 | 3.87 3.24", "O1 | 0.49 -0.86 0.89 | 0.10 -0.45 0.25 | 0.00 0.12 | -1.56 -1.52", "O2 | 0.29 0.04 -1.47 | 0.04 0.01 0.06 | 0.00 0.10 | -1.56 -1.53", "O3 | 0.87 -2.26 -1.12 | -0.03 0.08 0.08 | 0.00 0.00 | -1.55 -1.53", "O4 | -1.44 -1.62 -0.36 | -0.02 -0.07 0.07 | 0.00 0.07 | -1.56 -1.53", "O5 | -2.03 0.79 -0.12 | -0.21 -0.05 -0.12 | 0.00 0.04 | -1.41 -1.42", "Hf1 | 1.91 2.27 0.85 | -0.01 0.00 0.00 | 0.00 0.02 | 2.75 2.74", "Hf2 | -0.88 2.00 -1.40 | -0.01 -0.04 0.02 | 0.00 0.03 | 2.75 2.75", "Hf3 | -1.54 -0.33 1.58 | 0.00 0.02 -0.06 | 0.00 0.22 | 2.67 2.55", "O6 | 0.93 2.67 -0.98 | -0.01 0.02 0.01 | 0.00 0.00 | -1.36 -1.36", "O7 | -0.41 0.39 3.00 | 0.02 0.04 -0.07 | 0.00 0.00 | -1.34 -1.35", "O8 | 0.48 3.53 1.56 | 0.01 0.02 0.00 | 0.00 0.00 | -1.35 -1.36", "Hf4 | 1.81 -3.19 0.81 | -0.01 0.03 0.01 | 0.00 0.01 | 2.77 2.78", "Hf5 | -3.03 -0.82 -1.95 | 0.02 0.03 0.06 | 0.00 0.00 | 2.76 2.78", "Hf6 | 1.33 -0.72 3.51 | -0.01 -0.02 -0.06 | 0.00 0.00 | 2.79 2.80", "Hf7 | -3.58 -3.09 0.88 | 0.03 0.01 -0.01 | 0.00 0.00 | 2.77 2.77"]}, "curves_in_HSE06": {"columns": "x | Q in u½Å | the cell's energy in eV above its own minimum, of P_O(+7) | of P_O(+6). Brackets mark a point that the curve leaves out, as one charge's electrons are changing their state there or before it, and a dash one that wasn't obtained.", "points": ["-1.07 | -4.13 | 2.603 | –", "-0.80 | -3.07 | 1.409 | –", "-0.53 | -2.04 | 0.609 | (2.271)", "-0.26 | -1.00 | 0.144 | 1.649", "0.00 | 0.00 | 0.000 | 1.233", "0.20 | 0.77 | 0.083 | 0.983", "0.40 | 1.54 | 0.331 | 0.693", "0.60 | 2.31 | 0.746 | 0.365", "0.80 | 3.09 | 1.335 | 0.103", "1.00 | 3.86 | 2.102 | 0.000", "1.24 | 4.78 | 3.254 | 0.174", "1.44 | 5.56 | 4.393 | 0.615", "1.65 | 6.38 | (5.689) | 1.408", "1.88 | 7.24 | (7.025) | 2.602"]}, "host_crystal": {"primitive_cell_Å": ["5.1136 0.0000 -0.0068", "0.0000 5.1816 0.0000", "-0.8647 0.0000 5.2237"], "supercell_matrix": [[-1, 2, -1], [1, 2, 1], [2, -1, -1]], "nearest_image_Å": 12.4, "means_over_directions_in_r²SCAN": {"optical_permittivity": 4.55, "static_permittivity": 17.6, "mean_longitudinal_optical_phonon_meV": 83}, "masses_of_one_band_and_valley_in_HSE06": {"electron": {"density_of_states": 1.6, "harmonic_mean": 1.3}, "hole": {"density_of_states": 3.1, "harmonic_mean": 2.7}}}, "notes_on_the_results": {"notes_with_values_in_HSE06_unless_they_name_another_method": ["In P_O(+7), P has left its site.", "In P_O(+6), P has left its site.", "P_O(+6) is never the lowest charge (a negative U), by at least 1.01 eV: +7 and +5 are equal at 1.88 eV from the valence band's edge.", "When the lowest P_O(+7) was given an electron, it relaxed to a state 0.15 eV above the lowest P_O(+6).", "In HSE06, DD-r²SCAN, HISS and r²SCAN the charge correction of P_O(+7) is large or fits poorly, so the level is less sure.", "In HSE06, DD-r²SCAN, HISS and r²SCAN the charge correction of P_O(+6) is large or fits poorly, so the level is less sure.", "In HSE06, DD-r²SCAN and HISS the level stops moving along the line before it reaches the conduction band. An excited state, which an extended curve may follow, or other motions could still take it there, so this doesn't show that electrons are captured slowly."]}, "run_times": ["HSE06 relaxation and search for lower electronic states in our DFT code, 4 runs (144 atoms): 28 to 37 s each on one H200.", "HSE06 in our DFT code: both charges' relaxations, the points of both curves, and the searches for lower electronic states (144 atoms): 216 s on one H200.", "HSE06 relaxation of the perfect supercell, and band edges in the primitive cell, in our DFT code (144 atoms): 19 s on one H200.", "HSE06 electron–phonon couplings with the band edges in our DFT code (144 atoms): 176 s on one H200.", "DD-r²SCAN in our DFT code: both charges' relaxations, the points of both curves, and the searches for lower electronic states (144 atoms): 337 s on one H200.", "DD-r²SCAN relaxation of the perfect supercell, and band edges in the primitive cell, in our DFT code (144 atoms): 17 s on one H200.", "HISS in our DFT code: both charges' relaxations, the points of both curves, and the searches for lower electronic states (144 atoms): 300 s on one H200.", "HISS relaxation of the perfect supercell, and band edges in the primitive cell, in our DFT code (144 atoms): 49 s on one H200.", "r²SCAN in our DFT code: both charges' relaxations, the points of both curves, and the searches for lower electronic states (144 atoms): 1,611 s on 32 vCPUs (Intel Xeon).", "r²SCAN relaxation of the perfect supercell, and band edges in the primitive cell, in our DFT code (144 atoms): 20 s on 32 vCPUs (AMD EPYC)."]}